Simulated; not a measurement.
{"material": "amorphous Ti₀.₆Ga₀.₄O₁.₃₁N₀.₃₃ on 4H-SiC", "family": "amorphous insulators on GaN and silicon carbide", "design": {"channel": "4H-SiC", "host": "Ti", "guest": "Ga", "share": 0.4, "nitrogen": 0.2}, "what": "one cell of amorphous Ti₀.₆Ga₀.₄O₁.₃₁N₀.₃₃", "formula": "Ga17Ti26N15O55", "method": "Quenched from the melt with the learned potential PET-MAD, which also gave the vibrations, and relaxed with its cell in r²SCAN (our DFT code). The gap with vibrations is from one snapshot, so its difference from the gap at rest is noisy. A gap is at Γ. It passes over one filled level for every 20 anions, and up to as many empty ones that are spread over fewer than ten atoms. The optical permittivity is from r²SCAN in VASP.", "check_against_measurements": {"summary": "Barriers for holes were compared with 18 photoemission values from three groups, mostly of simple oxides on GaN. A change of insulator within one group's values was 0.63 eV off, against 1.03 eV for predicting no change, but among the metal oxides alone it was hardly better than predicting no change. Barriers for electrons failed the same check (1.6 eV off, no better than no change), and oxynitrides, the interface's own dipole and the other properties are unchecked.", "properties": {"barrier for holes": {"bar": "missed, with an error in a change of 0.63 eV, where 0.5 was allowed and predicting no change gives 1.03", "least_change_taken_as_resolved": "0.65 eV"}}, "failed": {"barrier for electrons": "an error in a change of 1.63 eV, against a bar of 0.50 and 1.60 for predicting no change"}}, "known_limit": "Against 12 measured cases on GaN and SiC, ten of this method's conduction edges were within about 0.8 eV, as often high as low. MgO's was about 3 eV too low, and that of an oxide of Al and Ti 1.5 eV too high. So a change in the barrier for electrons between insulators was no better than predicting none.", "caveats": ["By our own rule, a cell is partly crystallised if its cations' strongest Bragg peak is over half a perfect crystal's. Glassy ones have 0.15 to 0.4 of it, and some lie between.", "The hybrid's gaps of these glasses can miss those of real films by about 2 eV either way. Silica's is 9.9 eV against a measured 8.9 (Afanas'ev and Stesmans, 2000), and MgO's barriers on GaN are 2.3 eV for holes and 0.1 for electrons, against a measured 1.2 and 2.8 (Supardan and colleagues, 2019)."], "quench_ps": 15.3, "partly_crystallised": false, "density_g_cm3": 3.884, "optical_permittivity_zz": 4.456, "gap_ev": {"r2scan": 2.782, "hse06": 3.707, "dielectric_dependent_pbe0": 4.24, "dielectric_dependent_pbe0_with_vibrations": 4.32}, "cations": {"Ga": {"anions_around": 4.294, "median_bond_angstrom": 1.898}, "Ti": {"anions_around": 5.346, "median_bond_angstrom": 1.938}}, "largest_force_left_ev_angstrom": 0.044, "structure_from_learned_potential": {"lattice_angstrom": [[11.508, 0.0, 0.0], [0.0, 11.508, 0.0], [0.0, 0.0, 11.508]], "sites_fractional": [["O", 0.4723, 0.6606, 0.6243], ["O", 0.2856, 0.1843, 0.1502], ["O", 0.9097, 0.1635, 0.6116], ["Ti", 0.8834, 0.3284, 0.6257], ["O", 0.1893, 0.6993, 0.2158], ["Ti", 0.6149, 0.9915, 0.594], ["Ti", 0.47, 0.4509, 0.3104], ["O", 0.4949, 0.5305, 0.4517], ["Ti", 0.1001, 0.1714, 0.6224], ["Ti", 0.2482, 0.565, 0.1545], ["O", 0.1132, 0.8249, 0.9347], ["O", 0.472, 0.0343, 0.0613], ["N", 0.5261, 0.3146, 0.0361], ["N", 0.9771, 0.6746, 0.0646], ["O", 0.7426, 0.2364, 0.2464], ["Ti", 0.831, 0.9999, 0.9941], ["Ga", 0.0604, 0.6742, 0.916], ["Ti", 0.5986, 0.936, 0.0685], ["O", 0.1176, 0.0754, 0.2833], ["Ti", 0.2333, 0.1556, 0.8342], ["O", 0.2777, 0.8601, 0.0778], ["Ga", 0.605, 0.873, 0.3266], ["Ga", 0.2753, 0.0818, 0.2741], ["Ti", 0.3653, 0.7888, 0.2079], ["O", 0.8334, 0.7339, 0.5735], ["N", 0.9484, 0.487, 0.6239], ["O", 0.8681, 0.0655, 0.183], ["O", 0.1821, 0.4246, 0.1005], ["Ga", 0.2801, 0.8755, 0.9152], ["O", 0.3849, 0.6472, 0.1122], ["N", 0.211, 0.6055, 0.9652], ["O", 0.8837, 0.092, 0.4003], ["Ga", 0.8486, 0.7963, 0.4266], ["O", 0.7284, 0.3366, 0.5963], ["N", 0.8848, 0.3293, 0.7927], ["O", 0.3756, 0.1805, 0.9036], ["Ti", 0.9387, 0.5035, 0.8062], ["O", 0.6235, 0.3166, 0.824], ["Ga", 0.9606, 0.6489, 0.6182], ["N", 0.9465, 0.6721, 0.7887], ["O", 0.7737, 0.8789, 0.0923], ["Ga", 0.1222, 0.7969, 0.1045], ["N", 0.8912, 0.92, 0.866], ["O", 0.5801, 0.1365, 0.6572], ["O", 0.2426, 0.2044, 0.6818], ["Ti", 0.8283, 0.8153, 0.7455], ["Ti", 0.9137, 0.0196, 0.546], ["Ga", 0.4949, 0.207, 0.4148], ["Ga", 0.1186, 0.4508, 0.6172], ["N", 0.1395, 0.2601, 0.9398], ["O", 0.0504, 0.1248, 0.7741], ["O", 0.2598, 0.8868, 0.5397], ["Ti", 0.4209, 0.4895, 0.592], ["O", 0.7488, 0.6529, 0.0879], ["Ga", 0.7168, 0.5982, 0.2518], ["Ti", 0.4916, 0.4068, 0.8939], ["O", 0.0876, 0.0483, 0.5326], ["N", 0.9852, 0.8908, 0.426], ["O", 0.9955, 0.4704, 0.9598], ["O", 0.6343, 0.7006, 0.3645], ["O", 0.7524, 0.9149, 0.3752], ["O", 0.627, 0.1122, 0.4386], ["O", 0.6315, 0.0118, 0.2234], ["O", 0.0023, 0.8806, 0.1755], ["Ti", 0.6567, 0.6659, 0.9384], ["Ga", 0.3716, 0.9425, 0.4468], ["O", 0.5167, 0.8309, 0.1956], ["O", 0.2682, 0.4831, 0.5801], ["O", 0.7846, 0.5228, 0.904], ["N", 0.6897, 0.7412, 0.7926], ["O", 0.0093, 0.2705, 0.1765], ["Ti", 0.876, 0.7693, 0.1472], ["O", 0.3868, 0.7212, 0.3588], ["Ga", 0.3771, 0.6373, 0.9468], ["O", 0.4811, 0.4212, 0.7192], ["Ti", 0.5018, 0.7046, 0.4595], ["O", 0.5811, 0.7993, 0.9872], ["O", 0.5394, 0.9133, 0.6998], ["Ti", 0.875, 0.5312, 0.0638], ["O", 0.0959, 0.6994, 0.556], ["O", 0.3324, 0.4146, 0.897], ["O", 0.4813, 0.3191, 0.5332], ["Ti", 0.1807, 0.4429, 0.9279], ["Ti", 0.871, 0.2244, 0.1364], ["O", 0.11, 0.4625, 0.7792], ["N", 0.2127, 0.9956, 0.837], ["Ga", 0.5227, 0.7624, 0.7472], ["N", 0.5236, 0.8853, 0.4729], ["Ti", 0.7333, 0.0873, 0.319], ["O", 0.8469, 0.4944, 0.2086], ["O", 0.3858, 0.7696, 0.8506], ["O", 0.0596, 0.3122, 0.5587], ["O", 0.0032, 0.8974, 0.6662], ["O", 0.9008, 0.1539, 0.9851], ["Ti", 0.4266, 0.184, 0.0491], ["Ga", 0.1509, 0.2669, 0.1039], ["Ti", 0.9866, 0.0012, 0.2956], ["Ga", 0.7566, 0.3575, 0.8939], ["O", 0.7788, 0.3407, 0.0513], ["Ga", 0.9907, 0.2345, 0.8779], ["O", 0.6837, 0.0338, 0.9681], ["N", 0.5058, 0.2931, 0.2775], ["Ti", 0.6248, 0.3385, 0.1681], ["O", 0.7749, 0.9541, 0.6233], ["O", 0.8456, 0.7052, 0.2935], ["O", 0.3219, 0.485, 0.2681], ["Ti", 0.5883, 0.2913, 0.6582], ["Ga", 0.0507, 0.9524, 0.8187], ["O", 0.3649, 0.1085, 0.4091], ["N", 0.5974, 0.491, 0.2194], ["Ti", 0.1075, 0.8565, 0.5405], ["N", 0.5253, 0.5655, 0.9171], ["O", 0.3157, 0.9274, 0.2914]]}, "structure_after_r2scan": {"lattice_angstrom": [[11.339, -0.162, 0.071], [-0.162, 11.655, 0.015], [0.071, 0.015, 11.389]], "sites_fractional": [["O", 0.4658, 0.685, 0.6343], ["O", 0.2889, 0.192, 0.156], ["O", 0.9008, 0.1635, 0.6049], ["Ti", 0.8818, 0.3216, 0.6249], ["O", 0.1831, 0.6632, 0.2413], ["Ti", 0.6144, 0.9944, 0.593], ["Ti", 0.4827, 0.4113, 0.3575], ["O", 0.4881, 0.5348, 0.4782], ["Ti", 0.1268, 0.177, 0.6264], ["Ti", 0.2726, 0.5401, 0.2012], ["O", 0.1295, 0.823, 0.8467], ["O", 0.4751, 0.0632, 0.0608], ["N", 0.5474, 0.3529, 0.0393], ["N", 0.9611, 0.6845, 0.0484], ["O", 0.7588, 0.2293, 0.25], ["Ti", 0.836, 0.9979, 0.9901], ["Ga", 0.046, 0.6967, 0.8919], ["Ti", 0.5919, 0.9511, 0.0634], ["O", 0.1182, 0.0696, 0.2765], ["Ti", 0.2558, 0.1753, 0.8542], ["O", 0.254, 0.8311, 0.0799], ["Ga", 0.6061, 0.8722, 0.318], ["Ga", 0.2762, 0.0739, 0.2679], ["Ti", 0.355, 0.785, 0.2084], ["O", 0.8204, 0.7329, 0.5668], ["N", 0.9409, 0.4837, 0.6189], ["O", 0.8754, 0.0567, 0.1761], ["O", 0.2034, 0.4309, 0.1079], ["Ga", 0.2705, 0.8757, 0.9173], ["O", 0.3808, 0.6316, 0.1197], ["N", 0.1819, 0.6283, 0.9729], ["O", 0.8921, 0.0766, 0.3965], ["Ga", 0.852, 0.7908, 0.4195], ["O", 0.7276, 0.3394, 0.5945], ["N", 0.8824, 0.3262, 0.7933], ["O", 0.387, 0.2459, 0.9267], ["Ti", 0.932, 0.501, 0.8029], ["O", 0.613, 0.3244, 0.8121], ["Ga", 0.9404, 0.643, 0.612], ["N", 0.9244, 0.6668, 0.7814], ["O", 0.767, 0.8768, 0.0842], ["Ga", 0.1192, 0.7264, 0.1088], ["N", 0.8965, 0.9182, 0.8646], ["O", 0.5741, 0.1422, 0.646], ["O", 0.2691, 0.2016, 0.693], ["Ti", 0.8233, 0.8204, 0.7406], ["Ti", 0.9262, 0.0223, 0.5497], ["Ga", 0.5147, 0.176, 0.3859], ["Ga", 0.1117, 0.4637, 0.6165], ["N", 0.1443, 0.2805, 0.9358], ["O", 0.0566, 0.129, 0.7683], ["O", 0.2613, 0.8831, 0.547], ["Ti", 0.4095, 0.5294, 0.6201], ["O", 0.7317, 0.6535, 0.0941], ["Ga", 0.7121, 0.5952, 0.2581], ["Ti", 0.4859, 0.4046, 0.8957], ["O", 0.0971, 0.0578, 0.534], ["N", 0.9937, 0.8831, 0.4263], ["O", 0.9885, 0.4702, 0.9656], ["O", 0.6274, 0.7031, 0.3585], ["O", 0.7674, 0.898, 0.3369], ["O", 0.6433, 0.0947, 0.4348], ["O", 0.6302, 0.0121, 0.2187], ["O", 0.0034, 0.8606, 0.1784], ["Ti", 0.6428, 0.6806, 0.9456], ["Ga", 0.3714, 0.9361, 0.4459], ["O", 0.505, 0.8355, 0.191], ["O", 0.2599, 0.509, 0.5836], ["O", 0.7781, 0.5112, 0.9073], ["N", 0.6845, 0.7541, 0.7953], ["O", 0.0176, 0.2747, 0.1764], ["Ti", 0.8651, 0.7737, 0.149], ["O", 0.382, 0.7146, 0.3593], ["Ga", 0.3624, 0.6308, 0.9484], ["O", 0.4638, 0.4092, 0.7], ["Ti", 0.4995, 0.7059, 0.4591], ["O", 0.566, 0.8154, 0.9818], ["O", 0.5319, 0.926, 0.7045], ["Ti", 0.8639, 0.5369, 0.0505], ["O", 0.0856, 0.6956, 0.5626], ["O", 0.326, 0.4671, 0.8921], ["O", 0.5077, 0.3043, 0.486], ["Ti", 0.1682, 0.4677, 0.9332], ["Ti", 0.8821, 0.2159, 0.132], ["O", 0.1028, 0.4769, 0.7809], ["N", 0.22, 0.0231, 0.8856], ["Ga", 0.5162, 0.7803, 0.7614], ["N", 0.5266, 0.885, 0.4684], ["Ti", 0.7505, 0.0787, 0.3098], ["O", 0.8162, 0.4718, 0.1848], ["O", 0.3759, 0.7692, 0.8561], ["O", 0.0701, 0.3138, 0.5763], ["O", 0.0005, 0.9073, 0.6623], ["O", 0.9214, 0.1442, 0.9826], ["Ti", 0.4468, 0.2138, 0.0821], ["Ga", 0.16, 0.274, 0.1014], ["Ti", 0.9917, 0.9834, 0.2896], ["Ga", 0.7468, 0.3455, 0.8923], ["O", 0.7769, 0.306, 0.0427], ["Ga", 0.9967, 0.2381, 0.873], ["O", 0.6883, 0.0394, 0.9634], ["N", 0.5156, 0.263, 0.2454], ["Ti", 0.651, 0.3482, 0.1733], ["O", 0.772, 0.9507, 0.6181], ["O", 0.8504, 0.6863, 0.2933], ["O", 0.3362, 0.4507, 0.3111], ["Ti", 0.5798, 0.2942, 0.6425], ["Ga", 0.0594, 0.9654, 0.8182], ["O", 0.3711, 0.0968, 0.4014], ["N", 0.6051, 0.4729, 0.2708], ["Ti", 0.1063, 0.8484, 0.5458], ["N", 0.5233, 0.5758, 0.9115], ["O", 0.3063, 0.9183, 0.2917]]}, "run_times": ["r²SCAN and HSE06 on the channel's crystal in our DFT code (8 atoms): 8 s on 16 vCPUs (Intel Xeon).", "melt, quench and vibrations of the glass with PET-MAD, 6 runs (113 atoms): 3,117 to 3,287 s each on 4 vCPUs (AMD EPYC).", "r²SCAN relaxation of the glass in our DFT code, 6 runs (113 atoms): 217 to 838 s each on 16 vCPUs (AMD EPYC, Intel Xeon).", "levels of the glass in our DFT code, once with HSE06 and twice with dielectric-dependent PBE0, 6 runs (113 atoms): 338 to 875 s each on 16 vCPUs (AMD EPYC, Intel Xeon).", "melt and quench of the insulator on the channel with PET-MAD, 10 runs (284 atoms): 947 to 1,923 s each on 16 vCPUs (AMD EPYC).", "r²SCAN relaxation of the stack in our DFT code, 10 runs (380 atoms): 244 to 618 s each on 16 vCPUs (Intel Xeon)."]}